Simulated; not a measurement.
{"formula": "LuNiC2", "space_group": "Amm2", "property": "relaxed structure and ground state", "method": {"name": "rVV10", "program": "VASP 6.6.1", "in_general": "The crystal is relaxed with density functional theory in VASP, a plane-wave PAW code, using rVV10, a nonlocal van der Waals functional, with spin. DFT starts from a learned potential's guess (PET-MAD or PET-OMat) where that lies near the starting structure, and from the starting structure too where the guess goes far. A few collinear magnetic orders are tried wherever a moment survives, and the relaxation keeps the starting symmetry unless such an order lowers it. All this is at 0 K, for perfectly ordered crystals, without zero-point energy, spin–orbit coupling or a Hubbard U. VASP gives the energies, forces and stresses, and our own optimiser moves the atoms and the cell, with the stress corrected for the finite cutoff."}, "values": {"volume_Å3_per_atom": 11.84, "density_g_per_cm3": 9.03, "formation_energy_eV_per_atom": -0.282, "band_gap_eV": 0.0, "magnetic_order": "none"}, "structure": {"cell": {"a": 3.495, "b": 4.505, "c": 6.018}, "sites": [["Lu", "2a", 0, 0, 0], ["Ni", "2b", 0.5, 0, 0.3874], ["C", "4e", 0.5, 0.1522, 0.6985]], "relaxed_in": "rVV10", "starting_structure": "a calculated one from the Materials Project", "before_relaxation": {"space_group": "Amm2", "cell": {"a": 3.448, "b": 4.457, "c": 5.914}, "sites": [["Lu", "2a", 0, 0, 0], ["Ni", "2b", 0.5, 0, 0.3907], ["C", "4e", 0.5, 0.1541, 0.7007]]}}, "notes_on_the_results": {"notes": ["Relaxed LuNiC₂: space group Amm2, 4 atoms in the primitive cell, 11.84 Å³ per atom, 9.03 g/cm³", "Neighbours: Lu has 8 C (4 at 2.61 and 4 at 2.63 Å) and 6 Ni (2 at 2.91 and 4 at 2.93 Å). Ni has 4 C (2 at 1.94 and 2 at 1.99 Å) and 6 Lu (2 at 2.91 and 4 at 2.93 Å). C has 1 C at 1.37 Å, 2 Ni at 1.94 and 1.99 Å and 4 Lu (2 at 2.61 and 2 at 2.63 Å). The shortest Lu–Lu distance is 3.49 Å and Ni–Ni 3.49 Å.", "Formation energy: −0.282 eV per atom, from hcp Lu (space group P6_3/mmc), ferromagnetic fcc Ni (space group Fm-3m) and graphite (space group P6_3/mmc).", "Magnetism: no moments. No lower state came from starting with parallel spins.", "Band gap (rVV10): none, so it is a metal. The density of states at the Fermi level, averaged over about 0.1 eV, is 0.27 per eV per atom."]}, "run_times": {"this_calculation": ["VASP, rVV10 single point, 4 runs (4 atoms, light settings): from 23 s (490 k-points) to 53 s (490 k-points, spin-polarised) on 16 vCPUs (AMD EPYC), summing to 2.6 min.", "The learned potential PET-OMat, finite-difference Hessian to precondition DFT's relaxation, 2 runs (4 atoms): 10 to 11 s each on 4 vCPUs (AMD EPYC).", "VASP, rVV10 relaxation, 2 runs (4 atoms): 2.2 min (448 k-points, 4 steps) and 2.9 min (2,352 k-points, 3 steps) on 16 vCPUs (AMD EPYC).", "VASP, rVV10 single point with band energies (4 atoms, 972 k-points, bands at 386 k-points): 84 s on 16 vCPUs (AMD EPYC).", "Together these used 2.5 vCPU-hours."]}}